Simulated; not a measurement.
{"formula": "CsTlSO4", "space_group": "Cmcm", "property": "effective masses", "method": {"name": "r²SCAN without spin–orbit coupling or phonons, as the bare bands' conductivity masses, averaged over each edge's carriers at 300 K", "program": "The DFT code and BoltzTraP2 26.3.1", "known_error": "Without spin–orbit coupling, masses in compounds of Tl, Pb, Bi, Po or At can be far off, and in our tests on two lead chalcogenides were about four times the measured ones or more."}, "notes": ["A carrier's mass is the harmonic mean over directions.", "The distance to the next band is the least at one k-point, among the states within 0.1 eV of the edge.", "Spin–orbit coupling on its heavy atoms can change the masses markedly.", "The remaining notes are on the crystal's structure and ground state.", "The gap in r²SCAN is typically 20 to 30% too narrow, by our tests.", "With spin–orbit coupling a gap in r²SCAN is usually too narrow, so it needn't be nearer the real one than the gap without."], "structure": {"cell": {"a": 6.142, "b": 10.773, "c": 8.354}, "sites": [["Cs", "4c", 0, 0.3222, 0.25], ["Tl", "4a", 0, 0, 0], ["S", "4c", 0, 0.6648, 0.25], ["O", "8f", 0, 0.2557, 0.6054], ["O", "8g", 0.198, 0.5841, 0.25]], "relaxed_in": "r²SCAN", "starting_structure": "a calculated one from the Alexandria database"}, "values": {"electron_mass_mₑ": 0.59, "electron_masses_by_direction_mₑ": {"along c": 0.34, "along a": 0.79, "along b": 1.1}, "electron_density_of_states_mass_mₑ": 0.65, "effective_density_of_conduction_states_at_300_K_per_cm3": 1.3e+19, "conduction_bottom_at": "Γ", "distance_to_the_next_conduction_band_eV": 0.86, "hole_mass_mₑ": 1.4, "hole_masses_by_direction_mₑ": {"along c": 0.86, "along b": 1.2, "along a": 6.8}, "hole_density_of_states_mass_mₑ": 2.6, "effective_density_of_valence_states_at_300_K_per_cm3": 1e+20, "valence_top_at": "Γ", "distance_to_the_next_valence_band_eV": 0.42}, "ground_state": {"method": "r²SCAN", "program": "dft", "energy_above_hull_meV_per_atom": 33, "magnetic_order": "none"}, "run_times": {"this_property": ["r²SCAN single point with band energies, 2 runs (14 atoms, 45 k-points): 9 s (bands at 1 k-point) and 18 s (bands at 48 k-points) on 4 vCPUs (Intel Xeon).", "r²SCAN single point with band energies, 4 runs (14 atoms, 45 k-points): from 8 s (bands at 214 k-points) to 15 s (bands at 320 k-points) on 16 vCPUs, summing to 48 s.", "BoltzTraP2, band interpolation and Boltzmann transport (14 atoms, 3 bands, 471 irreducible k-points): 3 s on 4 vCPUs (AMD EPYC).", "Together these used 15 vCPU-minutes."]}}